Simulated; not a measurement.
{"property": "capture of carriers at a defect's level", "host": "zinc-blende ZnS", "formula": "ZnS", "space_group": "F-43m", "defect": "S on a site of Zn", "symbol": "S_Zn", "level": "(+1/0)", "series": ["Capture at the levels of S_Zn in zinc-blende ZnS", "Capture at the (+1/0) level of S_Zn in zinc-blende ZnS, alone and with a neighbouring defect", "Capture at the (+1/0) level of defects on a site of Zn in zinc-blende ZnS", "Capture at the (+1/0) level of S on a cation's site, in several hosts"], "method": "Every value is calculated by DFT, and not measured, in our plane-wave PAW DFT code. Each is under its method's name: the screened hybrid HSE06; DD-r²SCAN, which is r²SCAN with a share of 1/ε∞ = 0.184 of unscreened exact exchange; the middle-range hybrid HISS; or plain r²SCAN, whose gap is too narrow. The cell has 216 sites, on r²SCAN's lattice, with one mean-value k-point and smooth cutoffs centred on 300 eV (HSE06 and HISS) and 360 eV (DD-r²SCAN and r²SCAN). Each charge's start came from a search of many sites, shapes and spins in r²SCAN and HSE06. HSE06 relaxed those starts. To find two states that a downhill path joins, one charge's structure is then given the other charge and relaxed. Each method relaxed both states at those spins, and followed each along the line through the minima, with closed shells kept unpolarised. Lower electronic states were searched for at both minima's structures, and not at the other points. The points take a looser SCF tolerance than the default, which moved a test's energy by under 0.2 meV. Where the carrier leaves its orbital on the defect, the difference of the two curves is extended as a straight line. Levels have Kumagai and Oba's correction (Phys. Rev. B 89, 195205), and count from that method's own band edges. The ions beyond the cell are added, as a second vibration that a point charge displaces, to the relaxation energies, Huang–Rhys factors, light, barriers and cross-sections. Cross-sections follow Alkauskas, Yan and Van de Walle (Phys. Rev. B 90, 075202), on each method's anharmonic curves. All take HSE06's electron–phonon coupling with the bands within 26 meV of the edge, uncorrected for the cell's charge, and a point charge's Sommerfeld factor at HSE06's harmonic mean mass. That analysis is by our own code. There is no spin–orbit coupling, dispersion term, vibrational entropy or narrowing of the gap by vibrations.", "lab_check": {"result": "This kind missed most of the marks that were set before it was compared with measurements. Only its levels passed. The figures are HSE06's, mostly for Si, Ge and GaN, and no gate oxide or silicon nitride was checked.", "levels": "Passed in HSE06 and DD-r²SCAN, and missed in the other two. 55 of 57 were found, and missed by 0.13 eV on average (10% of the gap), and by up to 0.67. DD-r²SCAN's missed by 0.13, HISS's by 0.18 and r²SCAN's by 0.28. Differences within a host missed by 0.14 eV, which is 90% of their mean size, though those over 0.2 eV had the right sign in 93% of pairs. The only three in oxides (Ga₂O₃ and ZnO) were all about 0.4 eV too shallow (34 to 71% of their depth). HSE06's gaps of GaN and AlN are 8% too narrow, and the other hybrids' 5 to 16% too wide. Oxides' gaps may be further off.", "relaxation_energies": "Missed. 20 were too large by 0.17 eV on average (53% of the measured mean), as an offset and not a factor, and the other hybrids' were larger still. In GaN about 0.07 eV of that comes from how the measured ones are defined. Changes within a host were good to 28%, and those over 0.1 eV had the right sign in 96% of pairs. Ten phonon energies were 37% too low, largely as they leave out the ions beyond the cell.", "light": "Missed. All 16 energies were too low, by 0.45 eV on average (17%; DD-r²SCAN's missed by 12% and HISS's by 11%) and by up to 1.3 in ZnO, though changes over 0.2 eV within a host all had the right sign. Ten widths in GaN were within 11% on average, but their order was unreliable.", "cross_sections": "Missed badly. 30 of 44 got a value. The 16 that release under three times their relaxation energy were off by a median factor of 10, and by up to 10⁵. The other 14 were off by a median factor of about 6,000, and by up to 10¹⁰ or more, nearly all too low, as were all 7 at attractive centres.", "barriers": "Missed. The cross-sections' own had a value for only 11, which missed by 0.02 eV on average, or as much as their size. Of the 16 classical barriers on the curves, 8 were under 0.1 eV, and the rest were 0.12 to 2.3 eV. So a high barrier or a small cross-section here doesn't show that the real capture is slow."}, "known_error": "A random sample, of 69 levels of 25 defects, was repeated in HSE06 in a cell about twice as large, at one k-point. In gaps over 2 eV the levels moved by 0.3% of the gap on average, the relaxation energies by 1.5% of their mean and the barriers by 5% of theirs. In narrower gaps those were 1.3%, 7% and 27%, the last mostly in a few cases. Cross-sections typically moved under twofold, but at worst by over 10⁵ (in Ge). By the later, fuller set of those repeats, about one in nine distances between the minima, and one in seven Huang–Rhys factors, moved by 10% or more. Searching 26 crossings in all coordinates changed their barriers by about 20% of their mean, and lowered 5 by over 0.1 eV. In a small cell, VASP's HSE06 repeated 172 sums of the two relaxation energies to 0.3% of their mean in the wider gaps, and to 0.5% in the narrower. In one more it ended in another electronic state, and was 55% higher. A barrier that rests on an extended curve is rough. Searching 47 defects again, with three times the random moves, found a state that was over 0.1 eV lower at 5 of their 154 stable charges (3%), all in oxides.", "definitions": "Q is the mass-weighted distance along the straight line from the higher charge's minimum (x = 0) to the lower's (x = 1). A charge's relaxation energy is its energy at the other's structure above its own minimum. Its phonon energy is from the cell's curvature along Q about that minimum, and its Huang–Rhys factor counts the phonons in its relaxation. A barrier on the curves is the least classical energy at which the two states meet, with the carrier at its band's edge. Tunnelling or a crossing off the line can make a real activation energy far lower, and a repulsive centre's field adds to it. Marcus's is (released − λ)²/4λ, for the mean relaxation energy λ, where the two are within twofold. A capture is inverted if it releases more than the final charge's relaxation energy. Light's energies are vertical ones, between the level and that band's edge. They're given where they lie in the gap and both charges keep the carrier on the defect, and don't show that it glows. A width is at half height, for a Gaussian. It takes one vibration along the line for all those in the cell, and so is narrower than they would give wherever soft and stiff ones both take part. A cross-section is for direct capture by many phonons alone, into one final structure, and is the coefficient over √(3kT/m), with the density-of-states mass. It leaves out capture through excited or hydrogen-like states, other vibrations, Auger capture and light, so a real one can be far larger. The carrier is taken to be in its band, though many oxides trap holes by themselves. A host's atom between the sites, with an empty site beside it, has sometimes just swung aside by about 1 Å, with its bonds whole. A small v is a vacancy.", "notes_with_values_in_HSE06_unless_they_name_another_method": ["Some of these results are doubtful; see the notes after them."], "band_gap_eV": {"HSE06": 3.38, "DD-r²SCAN": 3.94, "HISS": 3.92, "r²SCAN": 2.71}, "level_above_valence_band_eV": {"HSE06": 0.69, "DD-r²SCAN": 0.9, "HISS": 0.89, "r²SCAN": 0.29}, "distance_between_the_minima_u½Å": {"HSE06": 4.22, "DD-r²SCAN": 4.21, "HISS": 4.48, "r²SCAN": 5.3}, "longest_move_of_an_atom_Å": {"HSE06": 0.59, "DD-r²SCAN": 0.58, "HISS": 0.59, "r²SCAN": 0.65}, "part_of_each_relaxation_energy_from_ions_beyond_the_cell_eV": 0.08, "states": [{"charge": 1, "net_spin_μB": 1, "structure_in_HSE06": "One S lies 0.42 Å from a 4-fold site of Zn, with 2 S at 2.09 Å.", "relaxation_energy_eV": {"HSE06": 0.51, "DD-r²SCAN": 0.52, "HISS": 0.62, "r²SCAN": 0.36}, "phonon_energy_meV": {"HSE06": 14, "DD-r²SCAN": 15, "HISS": 14, "r²SCAN": 12}, "Huang_Rhys_factor": {"HSE06": 32.0, "DD-r²SCAN": 32.0, "HISS": 39.0, "r²SCAN": 25.0}}, {"charge": 0, "net_spin_μB": 0, "structure_in_HSE06": "One S lies 0.81 Å from a 4-fold site of Zn, with 3 S at 2.17 to 2.64 Å.", "relaxation_energy_eV": {"HSE06": 0.61, "DD-r²SCAN": 0.61, "HISS": 0.66, "r²SCAN": 0.64}, "phonon_energy_meV": {"HSE06": 22, "DD-r²SCAN": 22, "HISS": 20, "r²SCAN": 20}, "Huang_Rhys_factor": {"HSE06": 25.0, "DD-r²SCAN": 25.0, "HISS": 31.0, "r²SCAN": 31.0}}], "electron_capture": {"reaction": "S_Zn(+1) + e⁻ → S_Zn(0)", "centre": "attractive", "energy_released_eV": {"HSE06": 2.69, "DD-r²SCAN": 3.04, "HISS": 3.03, "r²SCAN": 2.42}, "barrier_on_the_curves_eV": {"HSE06": "not found, as the level stops moving", "DD-r²SCAN": "not found, as the level stops moving", "HISS": "not found, as the level stops moving", "r²SCAN": "not found, as the level stops moving"}, "Marcus's_barrier_eV": {"HSE06": 2.02, "DD-r²SCAN": "over 2.5", "HISS": 2.22, "r²SCAN": 1.83}, "emitted_light_eV": {"HSE06": 2.08, "DD-r²SCAN": 2.43, "HISS": 2.37, "r²SCAN": 1.77}, "its_width_at_0_K_eV": {"HSE06": 0.18, "DD-r²SCAN": 0.18, "HISS": 0.21}, "absorbed_light_that_frees_the_carrier_eV": {"HSE06": 3.2, "DD-r²SCAN": 3.55, "HISS": 3.65}, "no_cross_section": "The curves give none."}, "hole_capture": {"reaction": "S_Zn(0) + h⁺ → S_Zn(+1)", "centre": "neutral", "energy_released_eV": {"HSE06": 0.69, "DD-r²SCAN": 0.9, "HISS": 0.89, "r²SCAN": 0.29}, "barrier_rests_on_an_extended_curve_in": "HSE06, DD-r²SCAN, HISS and r²SCAN", "barrier_on_the_curves_eV": {"HSE06": 0.0, "DD-r²SCAN": 0.06, "HISS": 0.03, "r²SCAN": 0.03}, "Marcus's_barrier_eV": {"HSE06": 0.01, "DD-r²SCAN": 0.05, "HISS": 0.03, "r²SCAN": 0.02}, "emitted_light_eV": {"HSE06": 0.18, "DD-r²SCAN": 0.38, "HISS": 0.27}, "absorbed_light_that_frees_the_carrier_eV": {"HSE06": 1.3, "DD-r²SCAN": 1.51, "HISS": 1.55, "r²SCAN": 0.94}, "direct_multiphonon_cross_section_at_300_K_cm²": {"HSE06": 1.1e-14, "DD-r²SCAN": 2.5e-15, "HISS": 5.1e-15, "r²SCAN": 6.1e-15}, "its_range_among_the_hybrids_in_decades": 0.6, "in_HSE06": {"coupling_eV_per_u½Å": 0.0084, "coupling_taken_at": "S_Zn(+1)", "Sommerfeld_factor_at_300_K": 1.0, "coefficient_at_300_K_cm³_per_s": 1.2e-07, "cross_section_cm²": {"150 K": 1.7e-14, "450 K": 7.8e-15}, "its_activation_energy_near_300_K_eV": -0.02}}, "agreement_between_methods": {"the_level_lies": {"in the gap's lower half": "HSE06, DD-r²SCAN, HISS and r²SCAN"}, "the_electron's_capture_is": {"inverted": "HSE06, DD-r²SCAN, HISS and r²SCAN"}, "the_hole's_capture_is": {"inverted": "HSE06, DD-r²SCAN and HISS", "not inverted": "r²SCAN"}, "range_of_λ_among_the_hybrids_as_percent_of_its_mean": 14}, "atoms_in_HSE06": {"orbital_that_takes_the_carrier": "By Löwdin's projections at x = 0.4 and one k-point, which can make like atoms differ, it has 32% on S1 (mostly p), 25% on S5 (mostly p) and 18% on S4 (mostly p), and 2% on the half of the atoms that is furthest from the defect.", "bonds_and_near_distances_that_change_most_Å_from_+1_to_0": ["S1–S5 2.82 → 3.18", "S1–S4 2.81 → 2.64", "Zn4–S2 2.652 → 2.483", "Zn3–S3 2.645 → 2.479", "S3–S1 2.094 → 2.173", "S2–S1 2.092 → 2.170", "Zn2–S2 2.435 → 2.368", "Zn1–S3 2.434 → 2.367"], "columns": "atom | place at x = 0, in Å from the defect's middle | move to x = 1, in Å | moments at x = 0 and 1, in μB | Bader charges likewise", "nearest_atoms": ["S1 | 0.00 0.00 0.00 | 0.40 -0.15 0.40 | 0.32 0.00 | 0.23 0.12", "S2 | -1.25 -1.11 1.25 | -0.06 -0.01 0.07 | 0.04 0.00 | -0.53 -0.63", "S3 | 1.25 -1.12 -1.25 | 0.07 -0.01 -0.06 | 0.04 0.00 | -0.53 -0.64", "S4 | 1.46 1.91 1.47 | 0.03 0.07 0.04 | 0.21 0.00 | -0.86 -0.89", "S5 | -1.47 1.91 -1.46 | 0.09 -0.10 0.09 | 0.21 0.00 | -0.86 -0.96", "Zn1 | 2.79 -2.39 0.14 | -0.02 0.00 -0.07 | 0.01 0.00 | 0.97 0.98", "Zn2 | 0.13 -2.39 2.80 | -0.07 0.00 -0.02 | 0.01 0.00 | 0.97 0.98", "Zn3 | 2.71 0.52 -2.71 | -0.07 -0.05 0.05 | 0.00 0.00 | 0.98 0.99", "Zn4 | -2.73 0.53 2.72 | 0.06 -0.05 -0.08 | 0.00 0.00 | 0.98 0.99"]}, "curves_in_HSE06": {"columns": "x | Q in u½Å | the cell's energy in eV above its own minimum, of S_Zn(+1) | of S_Zn(0). Brackets mark a point that the curve leaves out, as one charge's electrons are changing their state there or before it, and a dash one that wasn't obtained.", "points": ["-1.88 | -7.95 | (2.184) | –", "-1.37 | -5.79 | (1.380) | (1.581)", "-1.00 | -4.23 | 0.680 | 1.075", "-0.51 | -2.16 | 0.142 | 0.729", "0.00 | 0.00 | 0.000 | 0.523", "0.20 | 0.84 | 0.017 | 0.410", "0.40 | 1.69 | 0.070 | 0.275", "0.60 | 2.53 | 0.170 | 0.141", "0.80 | 3.38 | 0.322 | 0.039", "1.00 | 4.22 | (0.429) | 0.000", "1.39 | 5.85 | (0.621) | 0.177", "1.70 | 7.19 | (1.014) | 0.608", "2.06 | 8.70 | (1.721) | 1.381", "2.47 | 10.42 | – | 2.548"]}, "host_crystal": {"primitive_cell_Å": ["2.6951 -2.6951 0.0000", "-2.6951 0.0000 -2.6951", "2.6951 2.6951 0.0000"], "supercell_matrix": [[-3, 0, 3], [-3, 0, -3], [-3, -6, -3]], "nearest_image_Å": 16.2, "means_over_directions_in_r²SCAN": {"optical_permittivity": 5.43, "static_permittivity": 8.53, "mean_longitudinal_optical_phonon_meV": 42}, "masses_of_one_band_and_valley_in_HSE06": {"electron": {"density_of_states": 0.2, "harmonic_mean": 0.2}, "hole": {"density_of_states": 1.0, "harmonic_mean": 0.39}}}, "notes_on_the_results": {"notes_with_values_in_HSE06_unless_they_name_another_method": ["When the lowest S_Zn(0) was given a hole, it relaxed to a state 0.12 eV above the lowest S_Zn(+1).", "In HSE06, DD-r²SCAN, HISS and r²SCAN the level stops moving along the line before it reaches the conduction band. An excited state, which an extended curve may follow, or other motions could still take it there, so this doesn't show that electrons are captured slowly.", "In HSE06, DD-r²SCAN and HISS the carrier changes its orbital on the defect between the minima. The curves keep to one orbital, so barriers beyond that change are less sure.", "In r²SCAN the relaxation energy of S_Zn(+1) is from a calculated point that the curves leave out, where the carrier has partly spread. The extended curve passes above it, at 0.48 eV, since the spreading lowers that point and the extension can overshoot, so the hole's barrier is rough.", "In r²SCAN the curves leave out one or more points at or between the minima, from where the energy or slope breaks from their trend, so barriers beyond that are less sure.", "In r²SCAN an atom moves by over 0.6 Å, so one straight vibration describes the change only roughly."]}, "run_times": ["HSE06 relaxation and search for lower electronic states in our DFT code, 4 runs (216 atoms): 24 to 47 s each on one H100.", "HSE06 in our DFT code: both charges' relaxations, the points of both curves, and the searches for lower electronic states (216 atoms): 289 s on one H100.", "HSE06 relaxation of the perfect supercell, and band edges in the primitive cell, in our DFT code (216 atoms): 21 s on one H200.", "HSE06 electron–phonon couplings with the band edges in our DFT code (216 atoms): 177 s on one H100.", "DD-r²SCAN in our DFT code: both charges' relaxations, the points of both curves, and the searches for lower electronic states (216 atoms): 465 s on one H100.", "DD-r²SCAN relaxation of the perfect supercell, and band edges in the primitive cell, in our DFT code (216 atoms): 14 s on one H200.", "HISS in our DFT code: both charges' relaxations, the points of both curves, and the searches for lower electronic states (216 atoms): 369 s on one H100.", "HISS relaxation of the perfect supercell, and band edges in the primitive cell, in our DFT code (216 atoms): 30 s on one H200.", "r²SCAN in our DFT code: both charges' relaxations, the points of both curves, and the searches for lower electronic states (216 atoms): 1,935 s on 32 vCPUs (AMD EPYC 9755).", "r²SCAN relaxation of the perfect supercell, and band edges in the primitive cell, in our DFT code (216 atoms): 44 s on 32 vCPUs (Intel Xeon)."]}